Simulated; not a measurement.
{"formula": "Ag14Mn2Te9", "space_group": "P-1", "property": "relaxed structure and formation energy", "method": {"name": "r²SCAN+rVV10", "program": "dft"}, "notes": ["A learned potential took the relaxation's first steps, and DFT finished it. No distortion of lower symmetry was looked for, except any that an order of spins or orbitals brings, so the crystal may be unstable against one.", "The values with spin–orbit coupling rest on a further run, with no atom moved and the spins started along c. All the others leave it out.", "The hull is built from a list of measured and predicted phases of these elements, in the same method. Most of those were relaxed by a learned potential and then loosely by DFT, which in a few left the potential's cell as it was.", "In our tests the cohesive energies of 22 transition metals missed by 0.4 eV per atom on average, and a compound carries its elements' errors in proportion.", "A label such as Ag1 counts that element's sites, in the structure's order.", "The formation energy is relative to fcc Ag, antiferromagnetic δ-Mn (lower in r²SCAN+rVV10 than its usual form) and trigonal Te.", "Our list of phases has no other structure of this formula, so none was compared.", "Its gap is called direct or indirect in the zone of the magnetic cell, which is twice as large as the crystal's primitive cell and folds its bands.", "Its band edges weren't searched for again with spin–orbit coupling, so its gap with that may be too wide. Its two gaps alone don't show whether spin–orbit coupling has inverted the bands.", "r²SCAN+rVV10 can choose the wrong magnetic order, or give one to a crystal that really has none."], "caution": "Some of these results are doubtful; see the notes after them.", "structure": {"cell": {"a": 7.998, "b": 8.036, "c": 11.215, "alpha": 90.22, "beta": 90.36, "gamma": 119.24}, "sites": [["Ag", "2i", -0.0079, 0.3372, 0.4248], ["Ag", "2i", 0.0312, 0.6713, 0.06], ["Ag", "2i", 0.0445, 0.0447, 0.2731], ["Ag", "2i", 0.2433, 0.265, 0.5863], ["Ag", "2i", 0.2837, 0.3346, 0.1073], ["Ag", "2i", 0.3441, 0.0041, 0.9379], ["Ag", "2i", 0.3673, 0.057, 0.4296], ["Mn", "2i", 0.3031, 0.6263, 0.7313], ["Te", "1a", 0, 0, 0], ["Te", "2i", 0.0554, 0.6905, 0.3177], ["Te", "2i", 0.3286, 0.9792, 0.6822], ["Te", "2i", 0.3512, 0.6535, 0.9734], ["Te", "2i", 0.3778, 0.3977, 0.3465]], "relaxed_in": "r²SCAN+rVV10", "before_relaxation": {"source": "a calculated one from the Alexandria database", "space_group": "P-1", "cell": {"a": 8.148, "b": 8.162, "c": 11.283, "alpha": 90.01, "beta": 90.77, "gamma": 119.35}, "sites": [["Ag", "2i", 0.0043, 0.3469, 0.4192], ["Ag", "2i", 0.0293, 0.6719, 0.0654], ["Ag", "2i", 0.0455, 0.0473, 0.2697], ["Ag", "2i", 0.2526, 0.2698, 0.5893], ["Ag", "2i", 0.3002, 0.3352, 0.1002], ["Ag", "2i", 0.3445, 0.0093, 0.9375], ["Ag", "2i", 0.3807, 0.0653, 0.4296], ["Mn", "2i", 0.2994, 0.6224, 0.7311], ["Te", "1a", 0, 0, 0], ["Te", "2i", 0.0502, 0.695, 0.3218], ["Te", "2i", 0.3195, 0.9694, 0.6812], ["Te", "2i", 0.3437, 0.6544, 0.9732], ["Te", "2i", 0.3811, 0.3944, 0.3442]]}}, "values": {"formation_energy_eV_per_atom": -0.109, "energy_above_hull_meV_per_atom": 51, "cohesive_energy_eV_per_atom": 3.06, "band_gap_eV": 0.26, "gap_is_direct": true, "least_direct_gap_eV": 0.26, "density_g_per_cm3": 7.31, "volume_Å3_per_atom": 25.16, "magnetic_order": "antiferromagnetic", "kind_of_order_is_decided_in_this_method": true, "net_moment_μB_per_formula_unit": 0.0, "formation_energy_with_spin_orbit_eV_per_atom": -0.101, "band_gap_with_spin_orbit_eV": 0.15, "dimensions_of_bonding": 3, "is_polar": false, "nearest_neighbours_Å": {"Mn–Te": 2.73, "Ag–Te": 2.76, "Ag–Ag": 2.87}, "neighbours": {"Ag1 and Ag7": "4 Te at 2.84 to 3.04 Å, 4 Ag (3 at 2.91 to 3.11 and 1 at 3.49 Å) and 1 Mn at 3.06 to 3.20 Å [AgTe₄ tetrahedron, angles 92 to 119°]", "Ag2": "4 Te at 2.81 to 2.91 Å, 3 Ag (1 at 2.87, 1 at 2.97 and 1 at 3.11 Å) and 1 Mn at 3.50 Å [AgTe₄ tetrahedron, angles 100 to 120°]", "Ag3": "4 Ag at 2.88 to 3.09 Å and 4 Te at 2.90 to 3.08 Å", "Ag4": "4 Te (1 at 2.80, 2 at 2.91 and 1 at 3.01 Å), 3 Ag (2 at 2.91 and 1 at 2.96 Å) and 1 Mn at 3.15 Å", "Ag5": "4 Te (1 at 2.76, 2 at 2.79 and 1 at 3.02 Å) and 3 Ag (1 at 2.88, 1 at 3.11 and 1 at 3.48 Å) [AgTe₄, with angles of 93 to 127°]", "Ag6": "4 Te (1 at 2.81, 1 at 2.83 and 2 at 2.87 Å) and 3 Ag (1 at 2.88, 1 at 2.97 and 1 at 3.48 Å) [AgTe₄ tetrahedron, angles 95 to 119°]", "Mn": "4 Te (1 at 2.73 and 3 at 2.80 Å) and 4 Ag at 3.06 to 3.50 Å [MnTe₄ tetrahedron, angles 100 to 116°]", "Te1": "8 Ag at 2.79 to 3.08 Å", "Te2, Te3 and Te4": "1 Mn at 2.73 to 2.80 Å and 6 Ag at 2.79 to 3.04 Å", "Te5": "6 Ag at 2.76 to 3.02 Å and 1 Mn at 2.80 Å"}, "lowest_mixture_of_other_formulas": [{"formula": "Ag2Te", "space_group": "P2_1/c", "share_of_atoms": 0.84, "formation_energy_eV_per_atom": -0.081, "structure_is_from": "the Materials Project"}, {"formula": "MnTe", "space_group": "P4/nmm", "share_of_atoms": 0.16, "formation_energy_eV_per_atom": -0.568, "structure_is_from": "our own calculations"}], "energy_above_that_mixture_meV_per_atom": 51}, "notes_on_the_results": {"notes": ["Through its 4 Te, each Ag shares edges with 4 to 6 Ag and 0 to 1 Mn, and corners with 10 to 14 Ag (Ag–Te–Ag 84 to 180°) and 1 to 3 Mn. Through its 4 Te, Mn shares edges with 6 Ag, and corners with 12 Ag.", "The MnTe in the mixture lies 12 meV per atom below its usual form, which is in space group P6_3/mmc (COD 1537607).", "Calculated moments can open a gap as narrow as this crystal's in one that is really a metal, as r²SCAN's do in TaSe₂, though a real gap may also be wider."], "on_the_method": {"known_error": "On compounds with a large volume per atom in our tests, it missed measured formation enthalpies by 0.06 eV per atom and volumes by 1.7% on average. Its competing phases and elements may have used any of our builds. Put on one zero, their energies agreed within 0.13 meV per atom in nine of ten, but about one magnetic run in fifty ended in another state."}}, "run_times": {"relaxation_and_ground_state": ["The learned potential PET-OMat, first guess at the structure, which DFT may not use (25 atoms): 10 s on 4 vCPUs (AMD EPYC).", "r²SCAN+rVV10 single point, 22 runs (spin-polarised): from 14 s (25 atoms, 18 k-points) to 4.1 min (50 atoms, 40 k-points, light settings) on 16 vCPUs, summing to 30 min.", "r²SCAN+rVV10 relaxation (25 atoms, 75 k-points, spin-polarised, 5 steps): 2.4 min on 16 vCPUs (AMD EPYC).", "r²SCAN+rVV10 single point with band energies, 4 runs (50 atoms, spin-polarised): from 64 s (12 k-points, bands at 10 k-points) to 6.2 min (84 k-points, bands at 7 k-points) on 16 vCPUs, summing to 16 min.", "r²SCAN+rVV10+SOC single point with band energies (50 atoms, 12 k-points, bands at 10 k-points): 3.8 min on 16 vCPUs (AMD EPYC).", "Together these used 14 vCPU-hours."]}}